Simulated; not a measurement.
{"formula": "Mg3RhCu", "space_group": "Cmcm", "property": "electric field gradients and quadrupole couplings", "method": {"name": "r²SCAN", "program": "dft", "known_error": "In our tests on 74 crystals, 83 quadrupole couplings of various elements lay typically 10% from the measured ones, and within 25% four times in five, though small ones can be far off."}, "notes": ["The gradients are for atoms at rest. Vzz is the tensor's principal value of largest size. A coupling is the size of eQVzz/h, for the isotope's tabulated quadrupole moment Q (Stone, IAEA, INDC(NDS)-0833, 2021). A site's number counts its element's sites in the structure's order."], "caution": "Some of these results are doubtful; see the notes after them.", "values": {"sites": {"Mg1": {"Vzz_1e21_V_per_m2": -0.86, "asymmetry": 0.09, "isotope": "25Mg", "quadrupole_coupling_size_MHz": 4.13, "highest_NQR_line_MHz": 1.24}, "Mg2": {"Vzz_1e21_V_per_m2": 0.25, "asymmetry": 0.09, "isotope": "25Mg", "quadrupole_coupling_size_MHz": 1.2, "highest_NQR_line_MHz": 0.359}, "Mg3": {"Vzz_1e21_V_per_m2": -1.02, "asymmetry": 0.42, "isotope": "25Mg", "quadrupole_coupling_size_MHz": 4.89, "highest_NQR_line_MHz": 1.42}, "Rh": {"Vzz_1e21_V_per_m2": -1.45, "asymmetry": 0.26}, "Cu": {"Vzz_1e21_V_per_m2": 0.45, "asymmetry": 0.24, "Vzz_axis": "along b", "isotope": "63Cu", "quadrupole_coupling_size_MHz": 2.38, "highest_NQR_line_MHz": 1.2}}}, "structure": {"cell": {"a": 4.453, "b": 16.349, "c": 4.455}, "sites": [["Mg", "4c", 0, 0.0652, 0.25], ["Mg", "4c", 0, 0.2494, 0.25], ["Mg", "4c", 0, 0.4319, 0.25], ["Rh", "4c", 0, 0.8441, 0.25], ["Cu", "4c", 0, 0.6595, 0.25]], "relaxed_in": "r²SCAN", "starting_structure": "a calculated one from the Alexandria database"}, "ground_state": {"method": "r²SCAN", "program": "dft", "energy_above_hull_meV_per_atom": 46, "magnetic_order": "none"}, "notes_on_the_results": {"notes": ["By Löwdin's projections, Cu's d orbitals hold 9.86 electrons, and dxy + dx²−y² − (dxz + dyz)/2 − dz² is 0.00, with z along the axis of Vzz. These counts move charge from anions to cations, so they compare only between sites with like neighbours, and to about 0.03 electron. A positive imbalance makes Vzz more positive, but uneven p orbitals, which aren't counted, often outweigh it.", "At Mg1, Mg2, Mg3 and Rh, a coarser mesh of k-points may change the gradient by up to a quarter, or by 0.04 × 10²¹ V/m² where it is small."]}, "run_times": {"this_property": ["r²SCAN single point with electric field gradients, 2 runs (10 atoms): 15 s (1,188 k-points) and 22 s (2,376 k-points) on 16 vCPUs (AMD EPYC).", "r²SCAN single point (10 atoms, 540 k-points): 34 s on 4 vCPUs (AMD EPYC).", "Together these used 12 vCPU-minutes."]}}